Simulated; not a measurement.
{"material": "I4/mmm In(101) on R-3 NaBiO₃(0001)", "family": "metals on semiconductors and insulators", "design": {"substrate": "NaBiO3", "film": "In", "fit": 1}, "method": "One abrupt interface between two stoichiometric slabs in vacuum, at 0 K, with the film strained to the substrate. Indices are on the axes of each space group's standard setting. Each crystal was relaxed beforehand in r²SCAN+rVV10 in VASP. The learned potential PET-MAD ranked its faces and endings, and with D3 chose the arrangement, and but for magnetic metals and some other magnets set the film's thinning and inner displacements and each slab's far face, which DFT holds as they are. r²SCAN+rVV10 in our DFT code (PAW, 480 eV, dipole correction) relaxed up to 6 Å on each side of the interface, and the same atoms of each slab alone, for up to three pairs of endings. The values are those of the pair with the highest work of separation less the cost of its two cuts, which is the potential's less what the bare slabs gain in DFT. Band edges are those of the unstrained bulk crystals in HSE06, plus any spin–orbit shift from r²SCAN in VASP, lined up by the atoms' potentials in each slab's middle, and followed to the interface along any field there.", "check_against_measurements": {"summary": "The barriers were compared with published measurements on 249 pairs, whatever face was measured and with a pair's two barriers related by its measured gap, and were 0.45 eV off for electrons and 0.53 for holes (root mean square), with the largest misses on wide gaps. Their differences between two substrates under one metal beat predicting none, though for electrons only narrowly without the gaps of over 5 eV, but those between two metals on one substrate didn't: they were 0.44 eV off against 0.38, though 70% of those measured at 0.2 eV or more had the right sign. The works were compared with those of 62 pairs, mostly from liquid drops on ceramics or glass and then raised by 28% (the median by which the solid metals' calculated surface energies exceed their liquids' measured surface tensions), and were 0.76 J/m² too high on average, most of all on nitrides, SiC and diamond, and their differences were worse than predicting none (1.04 against 0.54 J/m²). The dipole is unchecked. Where two metals' barriers were calculated to differ by 0.65 eV or more, the measured difference was typically a third of that, so a ranking of metals is the calculation's, and may not hold in real contacts. The 25 electron barriers that were calculated at 0.6 eV or less, with 1.5 eV or more for holes, were 0.5 eV too low on average. About a fifth of the library was added after this comparison: most of its magnets, ordered alloys and semimetals, every crystal of over 24 atoms, and those with Pr, Nd or a noble gas. Eleven electron barriers with those metals, seven of them Cr's, were then 0.77 eV off, or 0.43 without Cr on BN, which was 2.2 eV too low. Three more were stopped unfinished.", "properties": {"electron barrier": {"bar": "missed, with an error in a change of substrate of 0.63 eV, against a bar of 0.40 and 1.31 for predicting no change", "least_change_taken_as_resolved": "0.65 eV"}, "hole barrier": {"bar": "missed, with an error in a change of substrate of 0.80 eV, against a bar of 0.40 and 1.71 for predicting no change", "least_change_taken_as_resolved": "0.8 eV"}}, "failed": {"a barrier's change between two metals on one substrate": "an error of 0.44 eV, against a bar of 0.40 and 0.38 for predicting no change", "work of separation": "an error in a change of 1.04 J/m², against a bar of 0.45 and 0.54 for predicting no change"}}, "warnings": ["Nothing tests how far the two crystals would react in time, or whether this interface could be grown. Other faces, endings or oxygen contents can give very different values."], "caution": "Some of these results are doubtful; see the notes after them.", "substrate": {"formula": "NaBiO3", "space_group": "R-3", "face": "(0001)", "cells_in_the_ending": 1, "outer_planes_before_relaxing": "Na, O₃ at 1.0 Å, Bi at 2.0 Å, Bi at 2.4 Å", "on_the_relaxed_bare_face": "each element's outermost atom lies at a depth of 0.0 Å for Na, 0.7 Å for O and 1.8 Å for Bi", "hse06_gap_eV": 2.64, "r2scan_rvv10_gap_without_spin_orbit_coupling_eV": 1.68, "spin_orbit_coupling_included": true, "bare_ionisation_energy_eV": 6.86, "bare_electron_affinity_eV": 4.23}, "film": {"formula": "In", "space_group": "I4/mmm", "face": "(101)", "cells_in_the_ending": 1, "outer_planes_before_relaxing": "In, In at 2.7 Å", "note": "The lattice lengths are the unstrained crystal's, and the bare levels the strained film's.", "bare_work_function_eV": 3.97}, "fit": "3 cells of In(101) on 1 of NaBiO₃(0001), with [1-3-1] along [1-210], in 27.0 Å² and 55 atoms; the film is strained by −2.6% and −3.2% in the plane and +4.7% along its normal", "values": {"electron_barrier_eV": -0.35, "hole_barrier_eV": 2.98, "work_of_separation_J_per_m2": 1.68, "shortest_distance_across_A": 2.11, "interface_dipole_eV": 0.09}, "standard_errors": {"electron_barrier_eV": 0.35, "hole_barrier_eV": 0.35, "interface_dipole_eV": 0.35}, "definitions": {"electron_barrier_eV": "The substrate's conduction edge less the Fermi level.", "hole_barrier_eV": "The Fermi level less the substrate's valence edge.", "work_of_separation_J_per_m2": "The energy to part the interface into two relaxed slabs, with the film still strained.", "shortest_distance_across_A": "The shortest distance between an atom of the substrate and one of the film.", "interface_dipole_eV": "How far joining raises the film's levels against the substrate's, from where a common vacuum level puts them.", "standard_errors": "Rough allowances for tied endings, a field in a slab, charge in r²SCAN's bands or a semimetal's gap on the k-mesh. They aren't statistical, and leave out the method's own error."}, "search": ["the learned potential PET-MAD, with D3's dispersion, relaxed 32 placings, and has a work of separation of 1.79 J/m² for this one", "NaBiO₃ ends, before relaxing and in one cell of its face, in Na, O₃ at 1.0 Å, Bi at 2.0 Å, Bi at 2.4 Å"], "other_endings": [], "bonding": "shortest distance across 2.11 Å (In–O, the film's atom first); contacts within 1.17 times their covalent radii and 0.7 Å of both atoms' shortest: In–O 11.1 per nm² at 2.11 Å", "structure": {"cell_A": [[5.579, 0.0, 0.0], [-2.79, 4.832, 0.0], [0.0, 0.0, 46.08]], "symbols": "Na O O O Bi Bi O O O Na Na O O O Bi Bi O O O Na Na O O O Bi Bi O O O Na Na O O O Bi Bi O O O Na In In In In In In In In In In In In In In In", "substrate_atoms": 40, "positions_from_the_learned_potential_A": [[2.79, 4.83, 6.77], [3.81, 2.98, 7.5], [1.09, 1.81, 7.5], [3.47, 0.04, 7.5], [0.0, 3.22, 8.6], [2.79, 1.61, 8.77], [-1.0, 1.85, 9.87], [1.69, 3.04, 9.87], [-0.68, 4.78, 9.87], [2.79, 4.83, 10.89], [-0.0, 3.22, 11.76], [0.97, 1.36, 12.76], [3.92, 0.16, 12.76], [3.48, 3.31, 12.76], [2.79, 1.61, 13.77], [-0.0, 0.0, 14.12], [1.82, 0.25, 15.13], [4.45, 1.45, 15.13], [2.1, 3.13, 15.13], [0.0, 3.22, 16.12], [2.79, 1.61, 16.97], [0.97, 4.58, 17.97], [-1.66, 3.38, 17.97], [0.69, 1.7, 17.97], [-0.0, 0.0, 18.98], [0.0, 3.22, 19.33], [1.82, 3.47, 20.34], [-1.13, 4.67, 20.34], [-0.69, 1.52, 20.34], [2.79, 1.61, 21.4], [0.01, 0.03, 22.03], [3.46, 3.18, 23.42], [1.15, 1.44, 23.41], [3.8, 0.31, 23.42], [0.02, 3.25, 24.14], [2.8, 1.65, 24.63], [-1.03, 1.82, 25.83], [1.77, 3.07, 25.83], [2.09, 0.04, 25.83], [0.01, 0.03, 24.88], [-0.77, 4.74, 39.31], [-1.7, 3.12, 36.52], [-2.61, 4.71, 33.73], [-0.76, 4.75, 30.96], [1.85, 3.26, 27.91], [-0.77, 1.52, 39.31], [1.09, 4.73, 36.52], [2.97, 1.48, 33.73], [-0.76, 1.53, 30.96], [1.87, 0.03, 27.91], [2.02, 3.13, 39.31], [1.09, 1.51, 36.52], [0.18, 3.09, 33.73], [2.03, 3.14, 30.96], [-0.92, 1.66, 27.92]], "relaxed_positions_A": [[2.79, 4.83, 6.77], [3.81, 2.98, 7.5], [1.09, 1.81, 7.5], [3.47, 0.04, 7.5], [0.0, 3.22, 8.6], [2.79, 1.61, 8.77], [-1.0, 1.85, 9.87], [1.69, 3.04, 9.87], [-0.68, 4.78, 9.87], [2.79, 4.83, 10.89], [0.0, 3.22, 11.76], [0.97, 1.36, 12.76], [3.92, 0.16, 12.76], [3.48, 3.31, 12.76], [2.79, 1.61, 13.77], [0.0, 0.0, 14.12], [1.82, 0.25, 15.13], [4.45, 1.45, 15.13], [2.1, 3.13, 15.13], [0.0, 3.22, 16.12], [2.79, 1.61, 16.97], [0.97, 4.58, 17.97], [-1.66, 3.38, 17.97], [0.69, 1.7, 17.97], [0.0, 0.0, 18.98], [0.0, 3.22, 19.33], [1.82, 3.47, 20.34], [-1.13, 4.67, 20.34], [-0.69, 1.52, 20.34], [2.79, 1.62, 21.44], [0.01, 0.01, 22.05], [3.48, 3.16, 23.41], [1.15, 1.45, 23.41], [3.79, 0.29, 23.41], [0.02, 3.24, 24.16], [2.81, 1.63, 24.64], [-1.02, 1.81, 25.83], [1.79, 3.06, 25.83], [2.09, 0.03, 25.83], [0.02, 0.02, 24.88], [-0.94, 4.5, 39.41], [-1.87, 2.88, 36.62], [-2.79, 4.47, 33.83], [-0.8, 4.83, 31.01], [1.88, 3.23, 27.94], [-0.94, 1.28, 39.41], [0.92, 4.49, 36.62], [2.79, 1.25, 33.83], [-0.8, 1.61, 31.01], [1.92, 0.02, 27.93], [1.85, 2.89, 39.41], [0.92, 1.27, 36.62], [0.0, 2.86, 33.83], [1.99, 3.22, 31.02], [-0.89, 1.66, 27.93]], "largest_force_eV_per_A": 0.013}, "notes_on_the_results": {"known_limit": "Against measurements of liquid metals on crystals with a gap, this method's works of separation did worse than predicting no change. They are those of ideal, clean faces, and can be many times the measured ones, above all on diamond, SiC and nitrides. Our DFT code often warns that a k-mesh, which is shifted off Γ, lacks the crystal's symmetry. For 107 bulk crystals with that warning, the HSE06 gaps were within 0.1 eV of VASP's. Its effect on the slabs is untested. ", "warnings": ["The Fermi level has reached r²SCAN's own conduction band, whose carriers hold it back, so the barriers are less sure. The edges are read just behind the relaxed atoms.", "A negative barrier's size isn't reliable, since the edges were corrected after the charge had settled, and the k-mesh misses the band's extremum. It means that there is little or no barrier, and that the other is about the gap.", "The joined cell has rearranged, moving an atom of Na in NaBiO₃ by 1.7 Å and an atom of In in In by 1.6 Å, and another search could end elsewhere.", "The calculated cell of In differs in shape from its measured one by over 5%, so the fit and the strains may not be the real crystal's."]}, "run_times": ["structure search with the learned potential PET-MAD and D3 (55 atoms): 111 s on 16 vCPUs (AMD EPYC).", "r²SCAN+rVV10 potentials and edges of a bulk crystal in our DFT code (10 atoms): 9 s on 16 vCPUs (AMD EPYC).", "HSE06 band edges of a bulk crystal in our DFT code (10 atoms): 9 s on 16 vCPUs (AMD EPYC).", "r²SCAN+rVV10 relaxation of a slab in our DFT code, 3 runs (15 to 55 atoms): 23 to 326 s each on 16 vCPUs (AMD EPYC, Intel Xeon).", "r²SCAN+rVV10 single point of a slab in our DFT code, 3 runs (15 to 55 atoms): 27 to 136 s each on 16 vCPUs (AMD EPYC, Intel Xeon)."]}